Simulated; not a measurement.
{"formula": "CaSn2P2", "space_group": "P6_3/mmc", "property": "electric field gradients and quadrupole couplings", "method": {"name": "r²SCAN+rVV10", "program": "dft", "known_error": "In our tests on 74 crystals, 83 quadrupole couplings of various elements lay typically 10% from the measured ones, and within 25% four times in five, though small ones can be far off."}, "notes": ["The gradients are for atoms at rest. Vzz is the tensor's principal value of largest size. A coupling is the size of eQVzz/h, for the isotope's tabulated quadrupole moment Q (Stone, IAEA, INDC(NDS)-0833, 2021).", "Spin–orbit coupling is left out, which can move the gradients at and beside Sn. In our tests it moved some heavy elements' by next to nothing, and Bi's in Bi₂Se₃ by over half."], "caution": "The crystal's structure or ground state is in some doubt; see the notes after the results.", "values": {"sites": {"Ca": {"Vzz_1e21_V_per_m2": -0.019, "asymmetry": 0.0, "Vzz_axis": "along c", "isotope": "43Ca", "quadrupole_coupling_size_MHz": 0.019, "highest_NQR_line_MHz": 0.004}, "Sn": {"Vzz_1e21_V_per_m2": -11.9, "asymmetry": 0.0}, "P": {"Vzz_1e21_V_per_m2": -1.8, "asymmetry": 0.0}}}, "structure": {"cell": {"a": 3.918, "c": 21.569}, "sites": [["Ca", "2a", 0, 0, 0], ["Sn", "4f", "1/3", "2/3", 0.1502], ["P", "4f", "1/3", "2/3", 0.5846]], "relaxed_in": "r²SCAN+rVV10", "starting_structure": "a calculated one, made by putting other elements into a structure from the Materials Project or the Crystallography Open Database and relaxing it with the learned potential PET-OMat"}, "ground_state": {"method": "r²SCAN+rVV10", "program": "dft", "energy_above_hull_meV_per_atom": 58, "magnetic_order": "none"}, "notes_on_the_results": {"notes": ["The remaining notes are on the crystal's structure and ground state.", "The crystal lies 58 meV per atom above another structure of this formula, one from Alexandria in space group R-3m.", "At its size, the gap in r²SCAN+rVV10 is typically 20 to 40% too narrow, by our tests, and can be under half the real one."]}, "run_times": {"this_property": ["r²SCAN+rVV10 single point with electric field gradients (10 atoms, 200 k-points): 14 s on 4 vCPUs (AMD EPYC)."]}}